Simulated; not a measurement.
{"material": "amorphous Sc₀.₇Al₀.₃O₁.₅ on Si", "family": "amorphous insulators on silicon, germanium and other cubic channels", "design": {"channel": "Si", "host": "Sc", "guest": "Al", "share": 0.3, "nitrogen": 0}, "what": "one periodic stack of amorphous Sc₀.₇Al₀.₃O₁.₅ and Si(001), with two interfaces", "formula": "Al15Sc35O91Si88", "method": "A stack is periodic, with two abrupt interfaces on Si(001), and has no native oxide, interlayer, hydrogen or fixed charge. The insulator has just enough extra anions to take the electrons of the faces' cut bonds. The insulator was melted and quenched between the faces by the learned potential PET-MAD, with every mass set to 25 u, under restraints that keep the channel whole, its back bonds free of anions, the anions apart and the film unpolarised. Then r²SCAN relaxed it for up to about eight steps at one k-point, with the channel's inner planes held, and lined up the two sides by the potentials at their atoms. The insulator's edges are medians over 6 cells of the glass alone, which PET-MAD quenched and r²SCAN relaxed. They are from PBE0 with 1/ε∞ of exact exchange, in one snapshot of PET-MAD's zero-point and 300 K vibrations. The channel's edges are HSE06's at r²SCAN's lattice, with the valence edge raised as spin–orbit coupling raises r²SCAN's. The code is our DFT code, but for the channel's lattice and spin–orbit shift and the glass's ε∞, which are VASP's.", "check_against_measurements": {"summary": "This method failed its check, against internal photoemission from one group on 12 channels and photoemission from seven groups on silicon. Between channels, a change in the insulator's conduction edge over the channel's valence edge was 0.68 eV off (root mean square), where 0.5 was allowed and predicting no change gives 0.70. A change of insulator was 0.69 eV off for electrons, against 0.64, and 0.87 for holes, against 0.92. Without silica, both were about twice as far off as predicting no change. Against internal photoemission, the conduction edges of insulators other than silica lay 0.5 eV too low on silicon, on average, and 0.5 eV too high on germanium. Barriers for holes were 0.7 eV too high on average, and Al₂O₃'s and HfO₂'s on silicon 0.9 to 2.3 eV too high. Nine of the alloy channels weren't compared, SiGe among them. The channel's gap, which the barrier for electrons subtracts, is unchecked, as are the density, the permittivity and the bonds.", "properties": {}}, "caveats": ["The potential feels no long-range field, and it sets where the ions near the interface end up, and so the interface's dipole. Melting eight pairs again in r²SCAN moved their mean barriers by up to 0.7 eV, and the standard errors leave that out.", "A stack has a gap if r²SCAN gives it over 0.3 eV at its one k-point. The others are averaged in, and the mean is unsound if they are the majority.", "By our own rule, a cell is partly crystallised if its cations' strongest Bragg peak is over half a perfect crystal's. Glassy ones have 0.15 to 0.4 of it, and some lie between.", "The hybrid's gaps of these glasses can miss those of real films by about 2 eV either way. Silica's is 9.9 eV against a measured 8.9 (Afanas'ev and Stesmans, 2000)."], "against_photoemission": "This very pair wasn't compared. In the check's Sc₂O₃ on Si, the insulator's conduction edge over the channel's valence edge is 0.33 eV below one group's measured value, and the barrier for holes is 0.51 eV above what follows from that group's gap of the insulator. This design may miss by another amount.", "this_stack": {"electron_barrier_ev": 1.609, "hole_barrier_ev": 3.572, "r2scan_gap_at_one_k_point_ev": 1.312}, "mean_of_all_stacks": {"electron_barrier_ev": 1.591, "hole_barrier_ev": 3.589, "percent_with_a_gap": 90.0}, "partly_crystallised": false, "strongest_bragg_peak_of_the_cations": 0.285, "mean_atom_of_the_channel_faces": {"bonds_to_insulator_anions": 2.0, "bonds_to_insulator_cations": 0.0, "bonds_along_the_face": 0.0, "share_with_under_four_bonds": 0.0}, "largest_force_left_ev_angstrom": 0.143, "quench_ps": 13.8, "structure_from_learned_potential": {"lattice_angstrom": [[10.88, 0.0, 0.0], [0.0, 10.88, 0.0], [0.0, 0.0, 30.437]], "sites_fractional": [["Si", 0.9801, 0.9761, 0.4452], ["Si", 0.2679, 0.2617, 0.4475], ["Si", 0.0127, 0.5354, 0.4523], ["Si", 0.2348, 0.7258, 0.4509], ["Si", 0.5255, 0.0277, 0.4491], ["Si", 0.7363, 0.2343, 0.4477], ["Si", 0.4796, 0.4643, 0.4517], ["Si", 0.7728, 0.7673, 0.442], ["Si", 0.1195, 0.3786, 0.4084], ["Si", 0.3801, 0.127, 0.4024], ["Si", 0.1305, 0.8705, 0.4044], ["Si", 0.3773, 0.6171, 0.4068], ["Si", 0.6244, 0.3724, 0.4032], ["Si", 0.8759, 0.1246, 0.4028], ["Si", 0.6234, 0.8785, 0.4039], ["Si", 0.8858, 0.6321, 0.3989], ["Si", 0.0019, 0.2528, 0.3597], ["Si", 0.2525, 0.9998, 0.3591], ["Si", 0.0074, 0.7553, 0.3555], ["Si", 0.2476, 0.4986, 0.3601], ["Si", 0.5017, 0.2514, 0.3567], ["Si", 0.749, 0.0006, 0.3577], ["Si", 0.4985, 0.7477, 0.3602], ["Si", 0.7515, 0.5008, 0.3589], ["Si", 0.125, 0.125, 0.3128], ["Si", 0.375, 0.375, 0.3128], ["Si", 0.125, 0.625, 0.3128], ["Si", 0.375, 0.875, 0.3128], ["Si", 0.625, 0.125, 0.3128], ["Si", 0.875, 0.375, 0.3128], ["Si", 0.625, 0.625, 0.3128], ["Si", 0.875, 0.875, 0.3128], ["Si", 0.0, 0.0, 0.2681], ["Si", 0.25, 0.25, 0.2681], ["Si", 0.0, 0.5, 0.2681], ["Si", 0.25, 0.75, 0.2681], ["Si", 0.5, 0.0, 0.2681], ["Si", 0.75, 0.25, 0.2681], ["Si", 0.5, 0.5, 0.2681], ["Si", 0.75, 0.75, 0.2681], ["Si", 0.125, 0.375, 0.2234], ["Si", 0.375, 0.125, 0.2234], ["Si", 0.125, 0.875, 0.2234], ["Si", 0.375, 0.625, 0.2234], ["Si", 0.625, 0.375, 0.2234], ["Si", 0.875, 0.125, 0.2234], ["Si", 0.625, 0.875, 0.2234], ["Si", 0.875, 0.625, 0.2234], ["Si", 0.0, 0.25, 0.1787], ["Si", 0.25, 0.0, 0.1787], ["Si", 0.0, 0.75, 0.1787], ["Si", 0.25, 0.5, 0.1787], ["Si", 0.5, 0.25, 0.1787], ["Si", 0.75, 0.0, 0.1787], ["Si", 0.5, 0.75, 0.1787], ["Si", 0.75, 0.5, 0.1787], ["Si", 0.125, 0.125, 0.134], ["Si", 0.375, 0.375, 0.134], ["Si", 0.125, 0.625, 0.134], ["Si", 0.375, 0.875, 0.134], ["Si", 0.625, 0.125, 0.134], ["Si", 0.875, 0.375, 0.134], ["Si", 0.625, 0.625, 0.134], ["Si", 0.875, 0.875, 0.134], ["Si", 0.9963, 0.0043, 0.0897], ["Si", 0.2526, 0.2501, 0.0891], ["Si", 0.0024, 0.5008, 0.0883], ["Si", 0.2493, 0.7512, 0.0874], ["Si", 0.4977, 0.0043, 0.0885], ["Si", 0.7484, 0.2532, 0.0866], ["Si", 0.5008, 0.5025, 0.0892], ["Si", 0.7522, 0.7525, 0.0908], ["Si", 0.1438, 0.3892, 0.0443], ["Si", 0.3742, 0.1275, 0.0415], ["Si", 0.113, 0.8753, 0.045], ["Si", 0.3904, 0.6384, 0.0431], ["Si", 0.6197, 0.3786, 0.0418], ["Si", 0.8864, 0.1375, 0.0418], ["Si", 0.6371, 0.8884, 0.0474], ["Si", 0.878, 0.6316, 0.0455], ["Si", 0.0441, 0.2435, 0.0016], ["Si", 0.2272, 0.0076, 0.0019], ["Si", 0.9716, 0.7743, 0.9962], ["Si", 0.2869, 0.5016, 0.9974], ["Si", 0.4754, 0.2751, 0.9945], ["Si", 0.7765, 0.9934, 0.0002], ["Si", 0.5412, 0.7504, 0.9997], ["Si", 0.7343, 0.5283, 0.0031], ["O", 0.8763, 0.3265, 0.812], ["O", 0.3086, 0.5414, 0.7654], ["Al", 0.6203, 0.3421, 0.7245], ["O", 0.7457, 0.9798, 0.776], ["O", 0.2458, 0.0584, 0.819], ["O", 0.0993, 0.8224, 0.6509], ["O", 0.2425, 0.3034, 0.6738], ["O", 0.074, 0.5244, 0.7986], ["Al", 0.91, 0.2104, 0.856], ["O", 0.7131, 0.5086, 0.5522], ["O", 0.5961, 0.2108, 0.7663], ["Sc", 0.7198, 0.6213, 0.7596], ["O", 0.3486, 0.8482, 0.8787], ["Sc", 0.3872, 0.8819, 0.542], ["O", 0.8451, 0.7237, 0.5556], ["Al", 0.9123, 0.2032, 0.5881], ["Sc", 0.4191, 0.9748, 0.92], ["O", 0.7671, 0.6333, 0.8227], ["Al", 0.9764, 0.9579, 0.8645], ["O", 0.0465, 0.3148, 0.7447], ["O", 0.4922, 0.0005, 0.7724], ["O", 0.9808, 0.5138, 0.8906], ["O", 0.5305, 0.1957, 0.8513], ["Sc", 0.423, 0.3522, 0.6537], ["O", 0.7016, 0.9067, 0.5328], ["O", 0.6349, 0.6353, 0.9882], ["Sc", 0.1154, 0.1607, 0.7867], ["Sc", 0.4182, 0.0632, 0.6392], ["Sc", 0.6858, 0.3146, 0.8195], ["O", 0.0971, 0.598, 0.7032], ["Sc", 0.1869, 0.6837, 0.7567], ["O", 0.0239, 0.7382, 0.948], ["Sc", 0.6541, 0.8108, 0.5856], ["Sc", 0.4447, 0.4685, 0.7969], ["O", 0.2255, 0.1982, 0.4928], ["O", 0.1016, 0.6177, 0.598], ["O", 0.8559, 0.8697, 0.9838], ["Sc", 0.1496, 0.472, 0.8539], ["O", 0.355, 0.538, 0.6611], ["Al", 0.7678, 0.868, 0.6831], ["Sc", 0.9518, 0.7357, 0.6093], ["O", 0.2959, 0.7694, 0.7063], ["O", 0.235, 0.9964, 0.5527], ["O", 0.7222, 0.6758, 0.4789], ["O", 0.8251, 0.2897, 0.9007], ["O", 0.3736, 0.3835, 0.9809], ["O", 0.0642, 0.07, 0.7306], ["O", 0.7574, 0.1426, 0.8468], ["O", 0.8085, 0.3287, 0.5892], ["Sc", 0.517, 0.5725, 0.5594], ["O", 0.6225, 0.4492, 0.6781], ["O", 0.1321, 0.6223, 0.4701], ["O", 0.271, 0.9201, 0.9607], ["O", 0.5096, 0.7478, 0.5493], ["O", 0.5186, 0.9787, 0.5906], ["O", 0.813, 0.4735, 0.9632], ["O", 0.2135, 0.0293, 0.6376], ["Sc", 0.3498, 0.2123, 0.8454], ["O", 0.5259, 0.8328, 0.9544], ["O", 0.8705, 0.5191, 0.7413], ["O", 0.8199, 0.0913, 0.5622], ["O", 0.4966, 0.6351, 0.834], ["Al", 0.9604, 0.4245, 0.7762], ["Sc", 0.1687, 0.2036, 0.6245], ["O", 0.2986, 0.7932, 0.7998], ["O", 0.2785, 0.7824, 0.591], ["O", 0.0657, 0.1948, 0.5651], ["O", 0.8552, 0.8584, 0.8772], ["Sc", 0.5178, 0.6042, 0.6764], ["O", 0.5328, 0.2059, 0.9524], ["O", 0.9781, 0.0903, 0.8968], ["O", 0.7081, 0.6785, 0.9013], ["O", 0.6117, 0.6428, 0.6208], ["Sc", 0.678, 0.0765, 0.7241], ["Sc", 0.6668, 0.1744, 0.9072], ["Sc", 0.4171, 0.3305, 0.5507], ["Sc", 0.1766, 0.9266, 0.6997], ["O", 0.9334, 0.5229, 0.4968], ["O", 0.3537, 0.2246, 0.6024], ["Sc", 0.2116, 0.6631, 0.6515], ["Sc", 0.619, 0.0411, 0.8194], ["O", 0.3558, 0.0063, 0.703], ["Sc", 0.699, 0.8643, 0.9168], ["O", 0.5325, 0.4889, 0.4998], ["O", 0.0775, 0.8339, 0.7513], ["O", 0.2839, 0.7733, 0.4982], ["O", 0.7964, 0.8413, 0.6286], ["Al", 0.239, 0.9084, 0.8362], ["O", 0.7621, 0.2509, 0.7107], ["O", 0.8451, 0.0099, 0.6998], ["O", 0.3044, 0.1229, 0.9029], ["O", 0.8367, 0.7517, 0.7183], ["O", 0.3326, 0.5096, 0.5515], ["O", 0.8767, 0.8708, 0.4636], ["O", 0.7861, 0.3016, 0.4911], ["Sc", 0.6261, 0.0673, 0.5423], ["O", 0.4749, 0.9977, 0.4981], ["O", 0.5866, 0.974, 0.8837], ["O", 0.0224, 0.8844, 0.574], ["Al", 0.3604, 0.7099, 0.845], ["Sc", 0.935, 0.1937, 0.7022], ["O", 0.4423, 0.3609, 0.7274], ["Al", 0.9102, 0.4053, 0.9261], ["O", 0.1094, 0.8666, 0.8679], ["Al", 0.809, 0.6043, 0.5196], ["O", 0.6429, 0.1194, 0.4638], ["O", 0.2798, 0.2469, 0.7729], ["Sc", 0.7344, 0.4866, 0.6235], ["O", 0.0272, 0.3084, 0.9524], ["Al", 0.6385, 0.5918, 0.8585], ["Sc", 0.2134, 0.6407, 0.5481], ["O", 0.7267, 0.0356, 0.9518], ["Sc", 0.2352, 0.3922, 0.7309], ["O", 0.2372, 0.633, 0.8704], ["Al", 0.9336, 0.6171, 0.7009], ["O", 0.6349, 0.4503, 0.7707], ["O", 0.5826, 0.2493, 0.5409], ["O", 0.612, 0.9174, 0.6924], ["O", 0.0888, 0.2701, 0.8552], ["O", 0.0212, 0.0263, 0.4939], ["Sc", 0.8787, 0.6717, 0.8755], ["O", 0.9781, 0.0446, 0.814], ["O", 0.5139, 0.4141, 0.5984], ["Sc", 0.929, 0.9433, 0.7578], ["O", 0.3751, 0.3577, 0.4655], ["Sc", 0.882, 0.9271, 0.5361], ["Sc", 0.1952, 0.7427, 0.9233], ["Sc", 0.4182, 0.159, 0.7394], ["Al", 0.7158, 0.3445, 0.5408], ["O", 0.9821, 0.2076, 0.6416], ["O", 0.8743, 0.5857, 0.6481], ["Sc", 0.4597, 0.8612, 0.7313], ["O", 0.1361, 0.1258, 0.983], ["O", 0.3272, 0.3946, 0.843], ["O", 0.6187, 0.4351, 0.8595], ["O", 0.2394, 0.5918, 0.9593], ["Sc", 0.1288, 0.1758, 0.9126], ["Al", 0.1664, 0.9072, 0.5993], ["O", 0.5123, 0.1811, 0.6777], ["O", 0.5621, 0.6932, 0.7321], ["Al", 0.1387, 0.1006, 0.5256]]}, "structure_after_r2scan": {"lattice_angstrom": [[10.88, 0.0, 0.0], [0.0, 10.88, 0.0], [0.0, 0.0, 30.437]], "sites_fractional": [["Si", 0.975, 0.9725, 0.4441], ["Si", 0.2625, 0.2576, 0.448], ["Si", 0.006, 0.5318, 0.4512], ["Si", 0.229, 0.7218, 0.4497], ["Si", 0.5191, 0.0215, 0.4481], ["Si", 0.7298, 0.2272, 0.447], ["Si", 0.4748, 0.4606, 0.4498], ["Si", 0.7676, 0.7634, 0.4409], ["Si", 0.1144, 0.3747, 0.409], ["Si", 0.3746, 0.1239, 0.4026], ["Si", 0.1271, 0.8683, 0.4042], ["Si", 0.3735, 0.6151, 0.4066], ["Si", 0.6216, 0.3689, 0.403], ["Si", 0.8722, 0.1218, 0.4024], ["Si", 0.6186, 0.8747, 0.4033], ["Si", 0.8818, 0.6294, 0.3981], ["Si", 0.9993, 0.2501, 0.3592], ["Si", 0.2497, 0.9973, 0.3586], ["Si", 0.0048, 0.7527, 0.3552], ["Si", 0.2445, 0.4957, 0.36], ["Si", 0.4984, 0.2486, 0.3566], ["Si", 0.7458, 0.9977, 0.3574], ["Si", 0.4956, 0.7449, 0.3594], ["Si", 0.7488, 0.4979, 0.3584], ["Si", 0.125, 0.125, 0.3128], ["Si", 0.375, 0.375, 0.3128], ["Si", 0.125, 0.625, 0.3128], ["Si", 0.375, 0.875, 0.3128], ["Si", 0.625, 0.125, 0.3128], ["Si", 0.875, 0.375, 0.3128], ["Si", 0.625, 0.625, 0.3128], ["Si", 0.875, 0.875, 0.3128], ["Si", 0.0, 0.0, 0.2681], ["Si", 0.25, 0.25, 0.2681], ["Si", 0.0, 0.5, 0.2681], ["Si", 0.25, 0.75, 0.2681], ["Si", 0.5, 0.0, 0.2681], ["Si", 0.75, 0.25, 0.2681], ["Si", 0.5, 0.5, 0.2681], ["Si", 0.75, 0.75, 0.2681], ["Si", 0.125, 0.375, 0.2234], ["Si", 0.375, 0.125, 0.2234], ["Si", 0.125, 0.875, 0.2234], ["Si", 0.375, 0.625, 0.2234], ["Si", 0.625, 0.375, 0.2234], ["Si", 0.875, 0.125, 0.2234], ["Si", 0.625, 0.875, 0.2234], ["Si", 0.875, 0.625, 0.2234], ["Si", 0.0, 0.25, 0.1787], ["Si", 0.25, 0.0, 0.1787], ["Si", 0.0, 0.75, 0.1787], ["Si", 0.25, 0.5, 0.1787], ["Si", 0.5, 0.25, 0.1787], ["Si", 0.75, 0.0, 0.1787], ["Si", 0.5, 0.75, 0.1787], ["Si", 0.75, 0.5, 0.1787], ["Si", 0.125, 0.125, 0.134], ["Si", 0.375, 0.375, 0.134], ["Si", 0.125, 0.625, 0.134], ["Si", 0.375, 0.875, 0.134], ["Si", 0.625, 0.125, 0.134], ["Si", 0.875, 0.375, 0.134], ["Si", 0.625, 0.625, 0.134], ["Si", 0.875, 0.875, 0.134], ["Si", 0.994, 0.0041, 0.0888], ["Si", 0.2536, 0.2478, 0.0882], ["Si", 0.0017, 0.4993, 0.0885], ["Si", 0.2492, 0.7509, 0.0883], ["Si", 0.498, 0.003, 0.088], ["Si", 0.7486, 0.2514, 0.0868], ["Si", 0.4999, 0.5032, 0.0899], ["Si", 0.7522, 0.7504, 0.0904], ["Si", 0.1371, 0.383, 0.044], ["Si", 0.3757, 0.1242, 0.0393], ["Si", 0.1138, 0.8721, 0.0457], ["Si", 0.3842, 0.6342, 0.044], ["Si", 0.6201, 0.3795, 0.0437], ["Si", 0.8738, 0.1286, 0.0391], ["Si", 0.6306, 0.8797, 0.0467], ["Si", 0.8777, 0.6276, 0.045], ["Si", 0.0367, 0.233, 0.0023], ["Si", 0.2274, 0.9997, 0.0008], ["Si", 0.9733, 0.7711, 0.9974], ["Si", 0.2794, 0.498, 0.999], ["Si", 0.4763, 0.2823, 0.9964], ["Si", 0.7627, 0.9786, 0.9966], ["Si", 0.5332, 0.7401, 0.9997], ["Si", 0.7335, 0.5238, 0.0025], ["O", 0.8852, 0.2964, 0.8091], ["O", 0.2918, 0.527, 0.7613], ["Al", 0.5857, 0.3183, 0.7182], ["O", 0.7271, 0.9628, 0.7789], ["O", 0.2279, 0.0369, 0.8127], ["O", 0.0807, 0.8123, 0.6496], ["O", 0.2227, 0.2961, 0.6702], ["O", 0.0682, 0.5025, 0.7961], ["Al", 0.8762, 0.1792, 0.8554], ["O", 0.7018, 0.499, 0.5509], ["O", 0.5591, 0.2011, 0.768], ["Sc", 0.7022, 0.605, 0.7572], ["O", 0.3297, 0.8306, 0.8761], ["Sc", 0.3755, 0.8754, 0.5416], ["O", 0.8253, 0.7133, 0.5559], ["Al", 0.8955, 0.1941, 0.587], ["Sc", 0.4127, 0.9614, 0.9135], ["O", 0.7529, 0.5974, 0.8197], ["Al", 0.9585, 0.9364, 0.865], ["O", 0.0299, 0.2994, 0.7392], ["O", 0.4815, 0.9857, 0.7692], ["O", 0.9748, 0.496, 0.8885], ["O", 0.4854, 0.1352, 0.8632], ["Sc", 0.4014, 0.3441, 0.6493], ["O", 0.6906, 0.8989, 0.5312], ["O", 0.6349, 0.6318, 0.9872], ["Sc", 0.092, 0.1493, 0.7866], ["Sc", 0.402, 0.0557, 0.6379], ["Sc", 0.6972, 0.2982, 0.7992], ["O", 0.0804, 0.5839, 0.7014], ["Sc", 0.1713, 0.6684, 0.7552], ["O", 0.0259, 0.7318, 0.9495], ["Sc", 0.6499, 0.7931, 0.5825], ["Sc", 0.4273, 0.4461, 0.7904], ["O", 0.2258, 0.1997, 0.4958], ["O", 0.0858, 0.6078, 0.5961], ["O", 0.8613, 0.8669, 0.9845], ["Sc", 0.1473, 0.4531, 0.8526], ["O", 0.34, 0.5298, 0.6566], ["Al", 0.7479, 0.8531, 0.6829], ["Sc", 0.9372, 0.7251, 0.6084], ["O", 0.2746, 0.7574, 0.7046], ["O", 0.2209, 0.9901, 0.5527], ["O", 0.7161, 0.6714, 0.4776], ["O", 0.8187, 0.28, 0.8978], ["O", 0.3701, 0.3846, 0.9827], ["O", 0.0391, 0.0541, 0.7313], ["O", 0.7184, 0.1474, 0.8423], ["O", 0.7876, 0.3156, 0.5886], ["Sc", 0.498, 0.5626, 0.5574], ["O", 0.5998, 0.4277, 0.6732], ["O", 0.1248, 0.6193, 0.4688], ["O", 0.2676, 0.9108, 0.9595], ["O", 0.4964, 0.7404, 0.5501], ["O", 0.5016, 0.9751, 0.5898], ["O", 0.8052, 0.4638, 0.9614], ["O", 0.1958, 0.0181, 0.6371], ["Sc", 0.3137, 0.1927, 0.846], ["O", 0.5081, 0.8115, 0.9529], ["O", 0.8573, 0.5013, 0.7406], ["O", 0.8064, 0.0818, 0.5609], ["O", 0.4846, 0.6041, 0.8322], ["Al", 0.9545, 0.4083, 0.7733], ["Sc", 0.1495, 0.1918, 0.6231], ["O", 0.2917, 0.7744, 0.7971], ["O", 0.2628, 0.7737, 0.5904], ["O", 0.0497, 0.1881, 0.5642], ["O", 0.8414, 0.8304, 0.8756], ["Sc", 0.5031, 0.5898, 0.6739], ["O", 0.54, 0.237, 0.9516], ["O", 0.9553, 0.0742, 0.8952], ["O", 0.6955, 0.6404, 0.8981], ["O", 0.5986, 0.6284, 0.6194], ["Sc", 0.6501, 0.0526, 0.7289], ["Sc", 0.6259, 0.2401, 0.8949], ["Sc", 0.3977, 0.3185, 0.546], ["Sc", 0.1567, 0.9136, 0.6991], ["O", 0.9276, 0.52, 0.4963], ["O", 0.337, 0.2132, 0.6008], ["Sc", 0.1955, 0.6523, 0.6492], ["Sc", 0.5916, 0.017, 0.8237], ["O", 0.337, 0.9933, 0.7018], ["Sc", 0.6776, 0.8337, 0.915], ["O", 0.5259, 0.4845, 0.4984], ["O", 0.0584, 0.8191, 0.7521], ["O", 0.2748, 0.7677, 0.4979], ["O", 0.782, 0.8297, 0.6288], ["Al", 0.2232, 0.8885, 0.833], ["O", 0.74, 0.2356, 0.7208], ["O", 0.8202, 0.9947, 0.7016], ["O", 0.2759, 0.0959, 0.9022], ["O", 0.8173, 0.7337, 0.7172], ["O", 0.3156, 0.5025, 0.5475], ["O", 0.8705, 0.8677, 0.4626], ["O", 0.7766, 0.2939, 0.4913], ["Sc", 0.6123, 0.0585, 0.5418], ["O", 0.4664, 0.9889, 0.4969], ["O", 0.5657, 0.9033, 0.8733], ["O", 0.0096, 0.8694, 0.5716], ["Al", 0.3531, 0.691, 0.8432], ["Sc", 0.9117, 0.1745, 0.702], ["O", 0.4162, 0.3486, 0.724], ["Al", 0.9039, 0.391, 0.9255], ["O", 0.0929, 0.8503, 0.8639], ["Al", 0.7976, 0.5946, 0.5181], ["O", 0.6368, 0.1121, 0.4629], ["O", 0.2541, 0.2338, 0.7702], ["Sc", 0.7191, 0.4749, 0.6212], ["O", 0.0177, 0.2956, 0.9525], ["Al", 0.6258, 0.5548, 0.8554], ["Sc", 0.1967, 0.6342, 0.5454], ["O", 0.6965, 0.9984, 0.9494], ["Sc", 0.2117, 0.3793, 0.7281], ["O", 0.2292, 0.6152, 0.8684], ["Al", 0.917, 0.6007, 0.6997], ["O", 0.6146, 0.436, 0.7633], ["O", 0.5655, 0.2404, 0.5381], ["O", 0.5924, 0.9, 0.6925], ["O", 0.1159, 0.2525, 0.8558], ["O", 0.0148, 0.0239, 0.4929], ["Sc", 0.8632, 0.6456, 0.8729], ["O", 0.9511, 0.036, 0.8158], ["O", 0.4935, 0.403, 0.5941], ["Sc", 0.9084, 0.9286, 0.7589], ["O", 0.3705, 0.3542, 0.4643], ["Sc", 0.8707, 0.9221, 0.534], ["Sc", 0.192, 0.731, 0.9229], ["Sc", 0.3913, 0.1418, 0.7393], ["Al", 0.698, 0.336, 0.5391], ["O", 0.9606, 0.1907, 0.6412], ["O", 0.8589, 0.5716, 0.6469], ["Sc", 0.4387, 0.843, 0.7307], ["O", 0.1296, 0.1159, 0.9834], ["O", 0.3262, 0.3779, 0.8396], ["O", 0.6151, 0.3907, 0.8529], ["O", 0.2356, 0.5834, 0.9588], ["Sc", 0.1095, 0.157, 0.9134], ["Al", 0.1513, 0.8975, 0.5979], ["O", 0.4989, 0.1734, 0.6789], ["O", 0.5436, 0.677, 0.7302], ["Al", 0.1301, 0.0983, 0.525]]}, "definitions": "The barrier for holes is the channel's valence edge less the insulator's, and that for electrons is the insulator's conduction edge less the channel's. By our own rule, the glass's valence edge passes over one filled level for every 20 anions, which in oxides usually puts it 0.2 to 0.7 eV under the highest, and with nitrogen can put it further. Its conduction edge passes over up to as many empty levels that are spread over fewer than ten atoms.", "run_times": ["r²SCAN and HSE06 on the channel's crystal in our DFT code (8 atoms): 26 s on 16 vCPUs (Intel Xeon).", "melt, quench and vibrations of the glass with PET-MAD, 6 runs (110 atoms): 3,512 to 3,776 s each on 4 vCPUs (AMD EPYC).", "r²SCAN relaxation of the glass in our DFT code, 6 runs (110 atoms): 151 to 468 s each on 16 vCPUs (AMD EPYC).", "levels of the glass in our DFT code, once with HSE06 and twice with dielectric-dependent PBE0, 6 runs (110 atoms): 297 to 659 s each on 16 vCPUs (AMD EPYC, Intel Xeon).", "melt and quench of the insulator on the channel with PET-MAD, 10 runs (229 atoms): 664 to 1,598 s each on 16 vCPUs (AMD EPYC, Intel Xeon).", "r²SCAN relaxation of the stack in our DFT code, 10 runs (229 atoms): 107 to 351 s each on 16 vCPUs (AMD EPYC, Intel Xeon)."]}